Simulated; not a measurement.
{"material": "amorphous SiO₂/largely crystalline HfO₂ with an oxide layer of 75% Ti and 25% Ce", "family": "dipole layers between amorphous silica and largely crystalline hafnia", "design": {"dopant": "Ti", "codopant": "Ce", "share": 25}, "added_cations_1e14_per_cm2": {"Ce": 1.81, "Ti": 5.44}, "method": "Learned potentials made this structure. NEP89 quenched the two films, and PET-MAD relaxed them, and then, with every mass set to 25 u, melted the middle of the stack at 5000 K, held it at 3200 K for 4.5 ps, cooled it to 1400 K in 9 ps and then to 100 K, and relaxed it. r²SCAN at 500 eV (PAW, Γ point, dipole correction) then relaxed it for up to 12 steps, towards 0.12 eV/Å. Atoms tagged 0 stayed where the potentials put them, and those tagged 2 moved as one body. The undoped stacks' and crystalline oxides' values were calculated beforehand in the DFT code, with the same PAW files. A threshold shift is the vacuum step of a blank, which is the same stack with a layer of HfO₂, less this stack's.", "check_against_measurements": "This method missed its check: for six elements, differences between mean shifts were 0.32 V off, where 0.25 was allowed and predicting no change gives 0.44. That supports a large change's direction, and not its size. The other quantities are unchecked. No measured shift was compared for Ce. Measured with Ti alone, in other stacks: about +0.25 V for 1 nm of its oxide (Maeng et al., Applied Physics Letters 96, 082905, 2010).", "limits": "There is no silicon channel, gate metal or fixed charge, and the layer was put at the interface by hand. The potentials have no explicit long-range electrostatics. PET-MAD's energies favour large dipoles more than r²SCAN's do, so it probably exaggerates differences between layers. The slab's free faces can set its gap. The melt's height is fixed by an assumed volume for each oxide, which the added thickness mostly repeats.", "note": "This is one small glass. Its step scatters from glass to glass by 0.6 to 1.2 V, depending on the layer, so only the mean of many is a prediction. A state's shares are as the DFT code divides it among the atoms, and another division would give other shares.", "zero_of_the_shifts": "The blank only adds HfO₂ to HfO₂, which should shift nothing, yet its vacuum step lies 0.26 ± 0.05 V from that of the stack with no layer, for an unknown cause. So the zero of these shifts is unsure by about that much, and those from the blank were mostly more negative than the measured ones.", "threshold_shift_of_all_cells_V": {"mean": -0.278, "standard_error": 0.061, "cells": 122, "mean_from_the_stack_with_no_layer": -0.015}, "r2SCAN": {"vacuum_step_hafnia_less_silica_eV": -1.127, "slab_gap_eV": 2.062, "highest_filled_state_shares": {"O": 0.94, "Si": 0.0, "Hf": 0.03, "Ti": 0.01, "Ce": 0.01}, "lowest_empty_state_shares": {"O": 0.03, "Si": 0.0, "Hf": 0.0, "Ti": 0.0, "Ce": 0.96}, "threshold_shift_V": -0.517, "largest_force_left_eV_per_angstrom": 0.107, "dopants": {"Ce": {"effective_coordination_number": 3.95, "oxygen_bond_angstrom": 2.162, "share_of_its_oxygens_on_Si": 0.12, "share_of_its_oxygens_on_Hf": 0.62}, "Ti": {"effective_coordination_number": 4.23, "oxygen_bond_angstrom": 1.866, "share_of_its_oxygens_on_Si": 0.29, "share_of_its_oxygens_on_Hf": 0.48}}, "Si_O_Si_bridges": 45, "oxygens_on_one_Si": 6, "O_O_bonds": 0}, "structure_from_the_learned_potentials": {"cell_angstrom": [10.5, 10.5, 29.0], "elements": "O O O O O O Si Si Si O O O Si O Si Si Si Si O O O O O Si O O O Si O O Si O O O Si O O O Si O O Si O O O O O Si Si O Si O O O O O Si O O Si O Si O Si Si Si O O Si O O O O Hf Hf O Hf Hf O O Hf O O O Hf O O O O O O O Hf O Hf O O O O O Hf Hf O O O Hf Hf Hf O Hf O Hf O O O Hf O Hf O O O O O Hf O O O O O Hf O O Hf O Hf O O O Hf O O Hf Hf O O O O Ti O Ti O O O O Ce O Ti Ti Ce O Ti Ti O O O O O O", "tags": "110011000000110100011000011101011011011011000001000010111000010101010111122221121222212121222121212221222112111121121212212111122212111111112212111111111111111111111111", "positions_angstrom": [[2.411, 5.142, 12.88], [3.314, 5.205, 10.42], [2.245, 6.961, 5.92], [9.739, 0.756, 5.133], [0.611, 1.218, 10.973], [7.42, 9.731, 9.91], [4.377, 3.445, 6.701], [8.325, 4.834, 6.482], [2.793, 5.748, 6.848], [3.972, 4.904, 6.069], [1.731, 2.239, 8.771], [9.006, 8.667, 5.461], [5.402, 0.088, 12.154], [2.689, 7.676, 13.379], [6.05, 4.673, 8.709], [7.963, 9.234, 11.404], [5.438, 9.182, 6.538], [8.047, 7.608, 6.258], [8.058, 1.578, 6.904], [1.291, 3.748, 10.961], [3.596, 7.768, 10.698], [2.16, 9.079, 7.671], [0.265, 2.458, 6.71], [9.608, 6.411, 8.492], [4.755, 3.789, 8.262], [7.195, 4.108, 9.76], [7.332, 3.84, 15.008], [0.426, 10.131, 11.168], [3.973, 8.956, 5.862], [8.586, 4.83, 11.938], [6.451, 1.424, 6.782], [9.438, 9.844, 11.774], [3.605, 3.023, 11.911], [10.213, 9.863, 7.34], [8.78, 6.383, 12.548], [9.64, 3.135, 9.893], [1.187, 9.284, 5.263], [5.507, 6.069, 9.403], [4.58, 2.911, 13.199], [9.506, 5.06, 7.594], [9.371, 5.848, 9.951], [2.673, 4.289, 11.554], [5.422, 9.258, 8.181], [1.712, 4.614, 7.32], [3.032, 2.526, 6.588], [6.487, 8.022, 6.131], [5.645, 2.652, 6.07], [3.936, 6.479, 9.684], [9.346, 2.083, 6.044], [3.34, 6.514, 8.161], [2.411, 8.58, 6.135], [6.914, 4.845, 7.328], [6.85, 9.857, 12.448], [8.411, 7.38, 7.867], [0.409, 9.434, 9.745], [5.227, 1.862, 16.822], [0.687, 2.556, 10.084], [0.404, 7.352, 8.264], [8.251, 6.157, 5.545], [1.647, 2.975, 7.342], [6.047, 0.08, 5.978], [3.059, 8.57, 12.085], [5.942, 1.275, 8.315], [8.69, 4.398, 10.363], [10.173, 9.781, 5.719], [6.024, 10.371, 9.229], [8.738, 3.546, 5.56], [5.15, 0.215, 10.548], [0.667, 8.96, 8.284], [5.434, 1.545, 19.617], [1.736, 9.508, 11.87], [9.536, 2.793, 15.857], [1.941, 4.054, 16.48], [2.041, 4.365, 22.334], [9.038, 4.359, 22.34], [0.289, 0.223, 22.043], [0.294, 6.948, 23.436], [7.268, 7.821, 19.748], [3.649, 6.692, 17.723], [7.292, 5.474, 22.056], [9.069, 5.302, 18.496], [7.292, 0.225, 22.05], [5.543, 5.804, 23.867], [0.273, 2.945, 21.852], [3.79, 1.695, 23.435], [7.28, 3.779, 18.066], [2.039, 0.555, 23.853], [2.379, 1.616, 16.792], [5.538, 2.993, 23.82], [5.279, 4.826, 16.238], [2.049, 8.248, 23.799], [3.808, 8.197, 21.847], [0.285, 1.696, 23.435], [3.786, 2.733, 14.595], [3.799, 6.95, 23.435], [2.203, 6.794, 20.042], [9.044, 8.246, 23.813], [2.191, 1.463, 19.518], [2.045, 5.808, 23.859], [2.032, 2.995, 23.802], [5.544, 9.61, 22.331], [0.49, 7.754, 19.797], [9.04, 0.55, 23.86], [3.793, 0.225, 22.041], [5.549, 8.246, 23.81], [7.336, 2.593, 19.724], [5.656, 10.432, 18.329], [5.544, 4.359, 22.343], [5.655, 9.321, 20.157], [3.716, 2.793, 19.819], [1.995, 3.882, 20.28], [5.534, 5.234, 18.346], [5.535, 0.55, 23.858], [0.526, 6.263, 18.184], [2.011, 9.338, 20.175], [7.288, 1.696, 23.442], [7.277, 9.123, 18.185], [9.04, 9.609, 22.333], [0.189, 1.173, 17.931], [9.047, 5.803, 23.864], [3.798, 2.946, 21.854], [3.811, 9.581, 18.398], [3.796, 5.472, 22.05], [1.927, 10.366, 18.106], [10.338, 6.842, 12.769], [5.392, 6.779, 19.754], [9.094, 1.47, 19.928], [9.031, 2.993, 23.818], [7.286, 2.943, 21.857], [2.042, 9.614, 22.327], [8.944, 9.289, 20.188], [0.29, 5.471, 22.05], [3.734, 7.976, 19.751], [7.498, 1.161, 18.026], [0.38, 2.53, 19.826], [8.951, 4.047, 20.189], [9.06, 9.634, 16.446], [4.238, 9.57, 12.671], [7.164, 2.274, 16.276], [5.586, 4.089, 20.138], [0.288, 8.196, 21.85], [7.296, 6.95, 23.442], [9.102, 10.323, 18.453], [7.298, 8.194, 21.852], [5.641, 7.166, 14.887], [0.216, 4.801, 14.288], [8.038, 7.622, 11.719], [6.085, 5.344, 14.697], [8.066, 6.12, 14.02], [1.282, 6.191, 13.787], [0.029, 3.674, 18.211], [5.409, 1.528, 12.892], [3.883, 3.864, 18.143], [0.336, 9.127, 18.311], [3.722, 8.203, 15.614], [1.901, 6.579, 15.638], [0.598, 2.686, 16.774], [2.039, 5.77, 17.27], [7.382, 9.156, 15.56], [5.444, 9.557, 16.367], [3.688, 2.843, 16.406], [9.089, 4.616, 15.044], [7.278, 6.334, 18.243], [2.321, 9.437, 16.282], [9.151, 5.536, 16.482], [9.129, 6.789, 19.879], [7.3, 0.722, 15.146], [5.344, 4.354, 13.337]]}, "structure_after_r2SCAN": {"cell_angstrom": [10.5, 10.5, 29.0], "elements": "O O O O O O Si Si Si O O O Si O Si Si Si Si O O O O O Si O O O Si O O Si O O O Si O O O Si O O Si O O O O O Si Si O Si O O O O O Si O O Si O Si O Si Si Si O O Si O O O O Hf Hf O Hf Hf O O Hf O O O Hf O O O O O O O Hf O Hf O O O O O Hf Hf O O O Hf Hf Hf O Hf O Hf O O O Hf O Hf O O O O O Hf O O O O O Hf O O Hf O Hf O O O Hf O O Hf Hf O O O O Ti O Ti O O O O Ce O Ti Ti Ce O Ti Ti O O O O O O", "tags": "110011000000110100011000011101011011011011000001000010111000010101010111122221121222212121222121212221222112111121121212212111122212111111112212111111111111111111111111", "positions_angstrom": [[2.536, 4.992, 12.83], [3.231, 5.154, 10.319], [2.245, 6.961, 5.92], [9.739, 0.756, 5.133], [0.579, 1.171, 10.97], [7.43, 9.702, 9.884], [4.377, 3.445, 6.701], [8.325, 4.834, 6.482], [2.793, 5.748, 6.848], [3.972, 4.904, 6.069], [1.731, 2.239, 8.771], [9.006, 8.667, 5.461], [5.361, -0.052, 12.112], [2.65, 7.514, 13.327], [6.05, 4.673, 8.709], [7.955, 9.141, 11.36], [5.438, 9.182, 6.538], [8.047, 7.608, 6.258], [8.058, 1.578, 6.904], [1.244, 3.69, 10.974], [3.548, 7.713, 10.687], [2.16, 9.079, 7.671], [0.265, 2.458, 6.71], [9.608, 6.411, 8.492], [4.755, 3.789, 8.262], [7.199, 4.09, 9.738], [7.366, 3.42, 14.664], [0.398, 10.083, 11.179], [3.973, 8.956, 5.862], [8.622, 4.727, 11.902], [6.451, 1.424, 6.782], [9.403, 9.783, 11.773], [3.65, 2.908, 11.646], [10.213, 9.863, 7.34], [8.806, 6.274, 12.527], [9.634, 3.084, 9.825], [1.187, 9.284, 5.263], [5.493, 6.045, 9.43], [4.55, 2.776, 12.986], [9.506, 5.06, 7.594], [9.38, 5.816, 9.942], [2.684, 4.192, 11.457], [5.422, 9.258, 8.181], [1.712, 4.614, 7.32], [3.032, 2.526, 6.588], [6.487, 8.022, 6.131], [5.645, 2.652, 6.07], [3.911, 6.445, 9.68], [9.346, 2.083, 6.044], [3.34, 6.514, 8.161], [2.411, 8.58, 6.135], [6.914, 4.845, 7.328], [6.787, 9.669, 12.388], [8.411, 7.38, 7.867], [0.377, 9.415, 9.742], [5.194, 1.565, 16.329], [0.67, 2.505, 10.073], [0.404, 7.352, 8.264], [8.251, 6.157, 5.545], [1.647, 2.975, 7.342], [6.047, 0.08, 5.978], [3.0, 8.471, 12.084], [5.942, 1.275, 8.315], [8.704, 4.347, 10.317], [10.173, 9.781, 5.719], [6.03, 10.359, 9.215], [8.738, 3.546, 5.56], [5.12, 0.124, 10.516], [0.667, 8.96, 8.284], [5.349, 0.932, 19.222], [1.694, 9.436, 11.879], [9.621, 2.291, 15.433], [1.841, 3.588, 16.276], [2.006, 3.655, 22.024], [9.003, 3.649, 22.03], [0.254, -0.487, 21.732], [0.259, 6.238, 23.125], [7.28, 7.193, 19.453], [3.739, 6.173, 17.471], [7.257, 4.764, 21.745], [9.036, 4.667, 18.23], [7.257, -0.485, 21.739], [5.508, 5.095, 23.556], [0.238, 2.235, 21.541], [3.755, 0.985, 23.125], [7.281, 3.193, 17.768], [2.004, -0.155, 23.542], [2.352, 1.123, 16.45], [5.502, 2.283, 23.509], [5.409, 4.544, 15.994], [2.014, 7.538, 23.488], [3.773, 7.487, 21.536], [0.25, 0.987, 23.124], [3.613, 2.612, 14.289], [3.764, 6.24, 23.124], [2.175, 6.128, 19.566], [9.009, 7.536, 23.502], [2.188, 0.852, 19.177], [2.01, 5.098, 23.548], [1.997, 2.285, 23.491], [5.509, 8.9, 22.02], [0.436, 7.13, 19.474], [9.005, -0.16, 23.55], [3.758, -0.485, 21.73], [5.514, 7.537, 23.5], [7.296, 1.96, 19.394], [5.655, 9.781, 18.049], [5.508, 3.649, 22.033], [5.607, 8.681, 19.846], [3.688, 2.216, 19.492], [1.943, 3.238, 19.96], [5.524, 4.69, 18.078], [5.5, -0.16, 23.548], [0.43, 5.658, 17.89], [2.004, 8.67, 19.858], [7.253, 0.986, 23.132], [7.27, 8.508, 17.895], [9.004, 8.899, 22.023], [0.167, 0.568, 17.597], [9.012, 5.093, 23.554], [3.763, 2.236, 21.544], [3.785, 8.917, 18.011], [3.761, 4.762, 21.74], [1.881, 9.768, 17.794], [10.341, 6.752, 12.782], [5.396, 6.15, 19.522], [9.045, 0.816, 19.581], [8.996, 2.283, 23.508], [7.251, 2.233, 21.547], [2.007, 8.904, 22.016], [8.934, 8.633, 19.87], [0.255, 4.761, 21.739], [3.723, 7.342, 19.412], [7.413, 0.577, 17.673], [0.341, 1.871, 19.506], [8.903, 3.374, 19.894], [9.019, 9.109, 16.105], [4.194, 9.459, 12.652], [7.128, 1.847, 15.946], [5.554, 3.427, 19.835], [0.253, 7.486, 21.539], [7.261, 6.24, 23.131], [9.052, 9.711, 18.112], [7.263, 7.484, 21.542], [5.624, 6.88, 14.61], [0.229, 4.491, 13.953], [8.056, 7.532, 11.714], [6.192, 5.084, 14.478], [8.054, 5.958, 13.96], [1.285, 5.94, 13.722], [-0.055, 3.036, 17.925], [5.41, 1.398, 12.814], [3.835, 3.379, 17.833], [0.292, 8.528, 18.01], [3.75, 7.781, 15.506], [1.927, 6.132, 15.534], [0.587, 2.124, 16.468], [2.051, 5.24, 17.146], [7.379, 8.742, 15.076], [5.462, 9.191, 16.054], [3.591, 2.409, 16.087], [9.141, 4.086, 14.732], [7.282, 5.74, 17.979], [2.218, 8.99, 15.96], [9.139, 4.902, 16.221], [9.111, 6.128, 19.639], [7.366, 0.326, 14.809], [5.381, 4.17, 13.122]]}, "run_times": ["melt and quench of 2 cells with the learned potential PET-MAD, 64 runs (168 atoms): 2,931 to 5,860 s each on 4 vCPUs (AMD EPYC).", "r²SCAN relaxation, 128 runs (168 atoms): 215 to 11,271 s each on 16 vCPUs (AMD EPYC, Intel Xeon).", "HSE06 single point, 4 runs (168 atoms): 455 to 694 s each on 16 vCPUs (AMD EPYC)."]}